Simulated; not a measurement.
{"formula": "NiPd(BO3)2", "space_group": "R-3", "property": "electric field gradients and quadrupole couplings", "method": {"name": "r²SCAN+U (U = 2.4 eV on Ni)", "program": "our DFT code", "known_error": "In our tests on 74 crystals, none a known magnet or with a U, 83 quadrupole couplings lay typically 10% from the measured ones, but small ones can be far off, and in four salts with nearly degenerate d orbitals Fe's Mössbauer splittings were mostly 1.6 to 3 times too large."}, "notes": ["The gradients are for atoms at rest. Vzz is the tensor's principal value of largest size. A coupling is the size of eQVzz/h, for the isotope's tabulated quadrupole moment Q (Stone, IAEA, INDC(NDS)-0833, 2021).", "The gradient at Ni is less sure than the known error says. In our repeats of gradients over 0.3 × 10²¹ V/m² that passed our other checks, our DFT code's and VASP's sizes differed by over a quarter at 17 of 48 sites of Ni and 12 of 44 of Ir, against 4% of all others.", "The gradients are those of the magnetic state, whose order, uneven filling of the orbitals or slight distortion can give a site a gradient or an asymmetry that the structure's symmetry forbids. Where it makes a site's atoms differ, the largest is given. An NQR line leaves out the hyperfine field of that order, which would split it.", "The remaining notes are on the crystal's structure and ground state.", "In our tests on oxides of divalent Mn or Ni, the gap in r²SCAN with a U was mostly too narrow, by up to 1.8 eV.", "r²SCAN+U can choose the wrong magnetic order, or give one to a crystal that really has none."], "caution": "Some of these results are doubtful; see the notes after them.", "structure": {"cell": {"a": 4.63, "c": 14.526}, "sites": [["Ni", "3a", 0, 0, 0], ["Pd", "3b", 0, 0, 0.5], ["B", "6c", 0, 0, 0.2454], ["O", "18f", 0.003, 0.298, 0.2477]], "relaxed_in": "r²SCAN+U (U = 2.4 eV on Ni)", "starting_structure": "a guess, made by putting other elements into another crystal's structure, and relaxing or resizing it with learned potentials"}, "values": {"sites": {"Ni": {"Vzz_1e21_V_per_m2": -0.53, "asymmetry": 0.04, "isotope": "61Ni", "quadrupole_coupling_size_MHz": 2.07, "highest_NQR_line_MHz": 1.04}, "Pd": {"Vzz_1e21_V_per_m2": null}, "B": {"Vzz_1e21_V_per_m2": 2.71, "asymmetry": 0.0, "Vzz_axis": "along c", "isotope": "11B", "quadrupole_coupling_size_MHz": 2.66, "highest_NQR_line_MHz": 1.33}, "O": {"Vzz_1e21_V_per_m2": -11.3, "asymmetry": 0.8, "isotope": "17O", "quadrupole_coupling_size_MHz": 7.02, "highest_NQR_line_MHz": 1.92}}}, "ground_state": {"method": "r²SCAN+U", "program": "our DFT code", "energy_above_hull_meV_per_atom": 0, "magnetic_order": "antiferromagnetic"}, "notes_on_the_results": {"notes": ["In 10²¹ V/m², Vzz comes out as −0.96 (asymmetry 0.04) at Pd. That isn't given as a value, since it's what is left of large parts that cancel, on which our codes have disagreed.", "By Löwdin's projections, B's p orbital along the axis of Vzz holds 0.51 electrons, and the two across it 0.64 each on average. These counts move charge from anions to cations, so they compare only between sites with like neighbours, and to about 0.03 electron. In our tests an imbalance of under 0.2 electron followed the gradient poorly.", "Where the asymmetry is near 1, Vzz's sign and axis say little."]}, "run_times": {"this_property": ["Our DFT code, r²SCAN+U single point with electric field gradients (20 atoms, 256 k-points, spin-polarised): 31 s on 16 vCPUs (AMD EPYC).", "Our DFT code, r²SCAN+U single point (20 atoms, 256 k-points, spin-polarised): 55 s on 16 vCPUs (AMD EPYC).", "Together these used 23 vCPU-minutes."]}}